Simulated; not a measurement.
{"formula": "NaZnP", "space_group": "P4/nmm", "property": "point defect", "of": {"defect": "interstitial H"}, "method": {"name": "HSE06 supercell at one k-point, with the atoms held where r²SCAN left them after a search in PBEsol, and corrected for its size", "program": "VASP 6.6.1, with our DFT code for the band gap and the permittivities, and pydefect 0.10.1 for the correction", "known_error": "Hydrogen's levels were 0.09 eV from measured ones on average in eight semiconductors."}, "notes": ["Charges from +1 to −1 were calculated, in a supercell of 48 atoms whose images lie 10.6 Å apart. There, at one mean-value k-point, away from Γ, VASP relaxed ten defect structures with PBEsol, and then, with r²SCAN, the best at each charge that the defect held. A relaxation stops, often at its first step in the second functional, once it is predicted to gain under 4 meV more in the first or 8 meV in the second, and that gain is counted. One that runs out of steps may have up to 50 meV left. The size correction (after Kumagai and Oba) uses a static permittivity of 10.8 to 18.2 by axis.", "Only its likeliest places were calculated, so a lower one may have been missed. Only the nearest neighbours are listed, so longer bonds may be left out.", "The remaining notes are on the crystal's structure and ground state.", "A real form can lie above another if it is made at high pressure or temperature. DFT can also misrank two forms, as r²SCAN puts rutile above anatase, and hcp Co above bcc.", "The gap in r²SCAN is typically 20 to 30% too narrow, by our tests."], "caution": "The crystal's structure or ground state is in some doubt; see the notes after the results.", "structure": {"origin_choice": 2, "cell": {"a": 4.03, "c": 6.864}, "sites": [["Na", "2c", 0.25, 0.25, 0.3552], ["Zn", "2a", 0.75, 0.25, 0], ["P", "2c", 0.25, 0.25, 0.7886]], "relaxed_in": "r²SCAN", "starting_structure": "a calculated one from the Materials Project"}, "values": {"host_band_gap_eV": 1.77, "stable_charges": [1, -1], "transition_levels": [{"charges": "+1/-1", "above_valence_band_eV": 0.99, "below_conduction_band_eV": 0.78}]}, "ground_state": {"method": "r²SCAN", "program": "our DFT code", "energy_above_hull_meV_per_atom": 21, "magnetic_order": "none"}, "notes_on_the_results": {"notes": ["VASP then ran HSE06 on three of the defect's structures and on the perfect cell, with the atoms held. Those are the states that were stable in r²SCAN or might become so, and the hybrid hasn't tested any other charge. The valence-band top is the perfect cell's highest level, moved by r²SCAN's step from its k-point to the true top, and the gap of 1.8 eV is HSE06's by our DFT code.", "As the Fermi level rises through the gap, the defect's charge goes from +1 to −1. (+1/−1) lies 0.99 eV above the valence-band top and 0.78 eV below the conduction-band bottom. It takes more than one electron at once (negative U), and there the charge 0 lies 0.38 eV higher.", "Counting from the valence-band top, the study from r²SCAN's energies, in the same gap, has (+1/−1) at 0.95 eV.", "At a charge of +1, it has 1 P at 1.45 Å. At a charge of −1, it has 4 Na at 2.10 Å.", "The remaining notes are on the crystal's structure and ground state.", "The crystal lies 21 meV per atom above another structure of this formula, one built by analogy with a form of KZnP, in space group P6_3/mmc."]}, "run_times": {"this_property": ["Our DFT code, r²SCAN single point (6 atoms, 96 k-points): 4 s on 4 vCPUs (AMD EPYC).", "Our DFT code, HSE06 single point with band energies (6 atoms, 128 k-points, bands at 3 k-points): 28 s on 16 vCPUs (AMD EPYC).", "Our DFT code, r²SCAN single point with band energies (6 atoms, 245 k-points, bands at 4 k-points): 4 s on 4 vCPUs (AMD EPYC).", "Our DFT code, r²SCAN DFPT Γ-point phonons, permittivity and Born charges with their ground state (6 atoms, 192 k-points, 1,352-point k-mesh for the density and further k-points of its own for the field's response): 36 s on 16 vCPUs (Intel Xeon).", "pydefect, finite-size charge corrections, 14 runs: 2 to 3 s each on 4 vCPUs, summing to 35 s.", "Its runs, timed or not, include those on the perfect crystal, and the semilocal search for the defect's structures."]}}